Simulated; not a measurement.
{"fragment": "H", "formula": "H", "covered_by": "I*, 5 in the cell, or 4.8 a nm²", "face": "Ir(111)", "about": "Part of a network of reactions for the thermal atomic layer deposition of Ir on itself. The slab was cut from the crystal at rev-vdW-DF2's lattice (a = 3.859 Å), and is 11.1 Å thick, with its lowest 67% of atoms held. In rev-vdW-DF2's tests of this slab with Cl, CO and an adatom, a finer k-mesh than the energies' moved an energy of adsorption by up to 0.02 eV (1.0%), a wider cell (where the site was the same) by 0.05 eV (2.3%), and more held layers by 0.06 eV (2.9%), where the percentages are of those energies' mean size.", "method": "Plane-wave PAW DFT in our DFT code. rev-vdW-DF2 made the structures and vibrations, from starts that learned potentials proposed, and r²SCAN+rVV10, optB88-vdW and RPBE are single points on those structures. optB88-vdW is close kin to rev-vdW-DF2, so their agreement shows little. RPBE has no dispersion, so it binds large fragments too weakly, to the slab and to each other. A star marks what is adsorbed. Energies are electronic, with no zero-point energy unless they say so. PET-MAD ran with D3 dispersion. The slab is Ir96, with its lowest 64 atoms held, in a cell of 1.03 nm² by 27.5 Å, with a dipole correction. Its k-mesh is 2×2 shifted for structures and 3×3 shifted for energies, which are extrapolated from a Gaussian smearing of 0.2 eV. Each energy had a search for lower electronic states. rev-vdW-DF2's also tested for a magnet, and the other methods have spin only where it found one. In a bond or a structure the slab's atoms are marked (s) and the layer's (l), and z is from the slab's highest atom under the layer alone. Atoms count as bonded within 1.22 times the sum of their covalent radii plus 0.1 Å, and hollows of different stacking aren't told apart. Wavenumbers are with the slab held still, so by the reduced mass the stretch of a bond to one of its atoms is too low, by up to about half where that atom is much the lighter. The layer is held still too, so the stretch of a heavy atom's bond to one of its light atoms can be several times too low. The layer's copies are spectators, and whatever the equation names is added to them. Every structure has that same count, which stay whole on the slab but are arranged anew, and its energy is taken against the layer alone, as its own search arranged it, which needn't be the lowest way. What is added can squeeze the spectators into the rest of a small cell, which can cost more than on a wide face at this coverage. Only a metal atom that is added, bare or in a complex, may bond to spectators, and not if one of its ligands is their like. Any other bond to one counts as another species, and so as another step. Whether such a layer would form, or last at a process's temperature, isn't tested here.", "the_layer_alone_in_rev-vdW-DF2": {"copies_by_their_bonds": {"I to 3 Ir": 4, "I to 2 Ir": 1}}, "known_errors": ["Against 9 binding energies of H, O and small molecules on Ru, Rh and Ir, derived from measurements, the mean absolute error was 0.33 eV (29% of the mean size) in rev-vdW-DF2, 0.49 (43%) in r²SCAN+rVV10, 0.33 (29%) in optB88-vdW and 0.29 (25%) in RPBE. In rev-vdW-DF2, all of them were too strong. RPBE's error is mostly that of NH₃ and two alkanes, which it binds too weakly or not at all. In rev-vdW-DF2, 7 differences between them of over 0.2 eV (0.61 on average) were 25% off, and 100% had the right sign. So rev-vdW-DF2 missed our pass mark (0.2 eV and 25%, with differences under 50% off and 85% right in sign). Trends between faces are barely tested. No measured case had a halogen, a precursor or a large ligand, or was on Mo or a compound.", "That check is of clean faces. Among spectators only two values were checked, water's binding among O on Ru and CO's barrier to burning among O on Rh (with 0.44 of a layer, against the measured 0.5), and the mean absolute error was 0.18 eV (20% of the mean size) in rev-vdW-DF2, 0.33 (37%) in r²SCAN+rVV10, 0.18 (21%) in optB88-vdW and 0.27 (30%) in RPBE. These are too few for a pass.", "A lower arrangement may exist. A fragment that is no step's reactant has seldom had such a start.", "Of 161 random states and tops on covered faces, a search twice as long from another seed found one lower by over 0.1 eV for 29 (18%), by 1.12 eV at most, and only a higher one for 25. It found one for 1 of the 2 that had none.", "In 14 random cases with no spin in the narrower cells, VASP's r²SCAN+rVV10 gave the saddles' heights over their two ends within 0.008 eV of this program's on average (1.0% of their mean size), and 0.04 eV at worst."], "search": "The learned potential PET-MAD relaxed 72 starts, and then 32 changes to the lowest. Some were set aside, as it bonded to a spectator (11 starts). Another learned potential relaxed the lowest again. DFT relaxed 5 of the proposed structures.", "reaction": "0.5 H2(g) → H*", "its_energy_eV": {"covered": {"rev-vdW-DF2": -0.48, "r²SCAN+rVV10": -0.6, "optB88-vdW": -0.45, "RPBE": -0.31, "range": "0.29 eV, 63% of their mean size (0.15 eV without RPBE)", "signs": "agree"}, "clean": {"rev-vdW-DF2": -0.5, "r²SCAN+rVV10": -0.62, "optB88-vdW": -0.47, "RPBE": -0.37}}, "rise_from_the_clean_face_eV": {"rev-vdW-DF2": 0.02, "r²SCAN+rVV10": 0.02, "optB88-vdW": 0.02, "RPBE": 0.06, "range": "0.04 eV, of values near zero (0.00 eV without RPBE)", "signs": "too near zero to tell"}, "in_rev-vdW-DF2": {"bonded": "H to 1 Ir", "bonded_on_the_clean_face": "H to 1 Ir", "bonds_to_the_slab_Å": {"H1–Ir(s)": [1.6]}, "bader_charge_e": -0.1, "work_function_eV": {"the_layer_alone": 4.37, "with_it": 4.38}, "wavenumbers_cm-1": "446 480 2094", "to_the_nearest_spectators_Å": ["H1–I(l) 3.33", "H1–I(l) 3.74", "H1–I(l) 4.10"], "structure_Å": "H1 0.00 0.00 1.63; Ir(s) -0.01 -0.06 0.02; I(l) 0.06 -3.27 2.22; I(l) -3.45 -1.25 2.38; I(l) 3.97 0.78 2.26"}, "run_times": ["a search for a fragment's layers with the learned potential PET-MAD (106 atoms): 1,643 s on 16 vCPUs (AMD EPYC).", "anneals by molecular dynamics, and relaxations with a learned potential, and not DFT (101 atoms): 94 s on one shared H100.", "relaxations with a learned potential, and not DFT, 2 runs (101 to 102 atoms): 1 to 2 s each on one shared H100.", "rev-vdW-DF2 relaxation of a slab in our DFT code, 9 runs (101 to 102 atoms): 98 to 330 s each on 16 vCPUs (AMD EPYC, Intel Xeon).", "rev-vdW-DF2 single point on a slab in our DFT code, with a search for lower electronic states, 3 runs (101 to 102 atoms): 50 to 899 s each on 16 vCPUs (AMD EPYC, Intel Xeon).", "a search for a fragment's poses with the learned potential PET-MAD (97 atoms): 74 s on 16 vCPUs (Intel Xeon).", "a search for a fragment's poses among spectators with the learned potential PET-MAD (102 atoms): 191 s on 16 vCPUs (Intel Xeon).", "r²SCAN+rVV10 single point on a slab in our DFT code, with a search for lower electronic states, 2 runs (101 to 102 atoms): 313 to 342 s each on 16 vCPUs (AMD EPYC).", "optB88-vdW single point on a slab in our DFT code, with a search for lower electronic states, 2 runs (101 to 102 atoms): 70 to 90 s each on 16 vCPUs (AMD EPYC).", "RPBE single point on a slab in our DFT code, with a search for lower electronic states, 2 runs (101 to 102 atoms): 66 to 75 s each on 16 vCPUs (AMD EPYC).", "rev-vdW-DF2 force constants of an adsorbate by finite differences in our DFT code (102 atoms): 287 s on 16 vCPUs (AMD EPYC)."]}